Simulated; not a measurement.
{"formula": "MgSn3", "space_group": "I4/mmm", "property": "relaxed structure and formation energy", "method": {"name": "r²SCAN", "program": "dft", "known_error": "On alloys and other crystals with few anions or none in our tests, it missed measured formation enthalpies by 0.05 eV per atom and volumes by 1.5% on average. Its competing phases and elements may have used any of our builds. Put on one zero, their energies agreed within 0.13 meV per atom in nine of ten, but about one magnetic run in fifty ended in another state."}, "notes": ["A learned potential took the relaxation's first steps, and DFT finished it. No distortion of lower symmetry was looked for, except any that an order of spins or orbitals brings, so the crystal may be unstable against one.", "The values with spin–orbit coupling rest on a further run, with no atom moved. All the others leave it out.", "The hull is built from a list of measured and predicted phases of these elements, in the same method. Most of those were relaxed by a learned potential and then loosely by DFT, which in a few left the potential's cell as it was.", "The states at the Fermi level are averaged over about 0.1 eV.", "A label such as Sn1 counts that element's sites, in the structure's order.", "The formation energy is relative to hcp Mg and grey Sn.", "The relaxed crystal is itself among the listed phases, one from the Materials Project.", "r²SCAN puts grey tin, the reference for Sn, about 0.1 eV per atom too far below white tin, the metal (against the real difference in Mehl et al., arXiv:2010.07168). So a metal's formation energy can be about 0.1 eV too high for each Sn atom, as our fit to measured intermetallics also finds, with a wide scatter. That changes its energy above the hull only where elemental Sn is a competing phase."], "values": {"formation_energy_eV_per_atom": 0.097, "energy_above_hull_meV_per_atom": 195, "cohesive_energy_eV_per_atom": 2.78, "band_gap_eV": 0.0, "states_at_fermi_level_per_eV_per_atom": 0.49, "unenhanced_sommerfeld_coefficient_mJ_per_K2_per_mol_of_atoms": 1.15, "density_g_per_cm3": 6.19, "volume_Å3_per_atom": 25.52, "magnetic_order": "none", "formation_energy_with_spin_orbit_eV_per_atom": 0.101, "band_gap_with_spin_orbit_eV": 0.0, "states_at_fermi_level_with_spin_orbit_per_eV_per_atom": 0.49, "dimensions_of_bonding": 3, "is_polar": false, "nearest_neighbours_Å": {"Mg–Sn": 3.22, "Sn–Sn": 3.22}, "neighbours": {"Mg": "12 Sn (4 at 3.22 and 8 at 3.35 Å) [cuboctahedron]", "Sn1": "4 Mg at 3.22 Å and 8 Sn at 3.35 Å [cuboctahedron]", "Sn2": "8 Sn (4 at 3.22 and 4 at 3.35 Å) and 4 Mg at 3.35 Å"}, "lowest_mixture_of_other_formulas": [{"formula": "Sn", "share_of_atoms": 0.625}, {"formula": "Mg2Sn", "space_group": "Fm-3m", "share_of_atoms": 0.375, "formation_energy_eV_per_atom": -0.26, "structure_is_from": "the Materials Project"}], "energy_above_that_mixture_meV_per_atom": 195}, "structure": {"cell": {"a": 4.555, "c": 9.842}, "sites": [["Mg", "2a", 0, 0, 0], ["Sn", "2b", 0, 0, 0.5], ["Sn", "4d", 0, 0.5, 0.25]], "relaxed_in": "r²SCAN", "before_relaxation": {"source": "a calculated one from the Materials Project", "space_group": "I4/mmm", "cell": {"a": 4.537, "c": 9.926}, "sites": [["Mg", "2a", 0, 0, 0], ["Sn", "2b", 0, 0, 0.5], ["Sn", "4d", 0, 0.5, 0.25]]}}, "notes_on_the_results": {"notes": ["Another structure of this formula, one from the Materials Project in space group Pm-3m, lies 8 meV per atom below the crystal. That structure has a formation energy of 0.089 eV per atom and 25.2 Å³ per atom, and is listed with 4 atoms in its primitive cell. On its own mesh of k-points, that structure's gap is zero in r²SCAN.", "No moments survive from a start with parallel spins."]}, "run_times": {"relaxation_and_ground_state": ["The learned potential PET-MAD, first guess at the structure, which DFT may not use (4 atoms): 11 s on 4 vCPUs (AMD EPYC).", "r²SCAN single point, 3 runs (4 atoms): from 4 s (400 k-points, light settings) to 9 s (5×5×5 k-mesh, spin-polarised) on 4 vCPUs (Intel Xeon), summing to 19 s.", "r²SCAN relaxation (4 atoms, 400 k-points, 7 steps): 13 s on 4 vCPUs (Intel Xeon).", "r²SCAN relaxation (4 atoms, 2,025 k-points, 6 steps): 7 s on 16 vCPUs (AMD EPYC).", "r²SCAN single point with band energies (4 atoms, 432 k-points, bands at 199 k-points): 11 s on 4 vCPUs (Intel Xeon).", "r²SCAN single point with density of states (4 atoms, 1,728 k-points): 15 s on 4 vCPUs (Intel Xeon).", "r²SCAN+SOC single point with density of states (4 atoms, 1,728 k-points): 13 s on 16 vCPUs (AMD EPYC).", "Together these used 9.9 vCPU-minutes."]}}